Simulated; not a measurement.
{"material": "amorphous Y₀.₈Ga₀.₂O₁.₅ on GaN", "family": "amorphous insulators on GaN and silicon carbide", "design": {"channel": "GaN", "host": "Y", "guest": "Ga", "share": 0.2, "nitrogen": 0}, "what": "one periodic stack of amorphous Y₀.₈Ga₀.₂O₁.₅ and GaN(0001), with two interfaces", "formula": "Ga129Y35H18N120O75", "method": "Quenched from the melt with the learned potential PET-MAD, and partly relaxed in r²SCAN with the channel's inner planes held. The barriers use this stack's line-up, HSE06 edges for the channel, and dielectric-dependent PBE0 edges for the vibrating glass. The channel is two mirrored halves, whose backs are capped with hydrogen and face each other across a gap.", "check_against_measurements": {"summary": "Barriers for holes were compared with 18 photoemission values from three groups, mostly of simple oxides on GaN. A change of insulator within one group's values was 0.63 eV off, against 1.03 eV for predicting no change, but among the metal oxides alone it was hardly better than predicting no change. Barriers for electrons failed the same check (1.6 eV off, no better than no change), and oxynitrides, the interface's own dipole and the other properties are unchecked.", "properties": {"barrier for holes": {"bar": "missed, with an error in a change of 0.63 eV, where 0.5 was allowed and predicting no change gives 1.03", "least_change_taken_as_resolved": "0.65 eV"}}, "failed": {"barrier for electrons": "an error in a change of 1.63 eV, against a bar of 0.50 and 1.60 for predicting no change"}}, "known_limit": "Against 12 measured cases on GaN and SiC, ten of this method's conduction edges were within about 0.8 eV, as often high as low. MgO's was about 3 eV too low, and that of an oxide of Al and Ti 1.5 eV too high. So a change in the barrier for electrons between insulators was no better than predicting none.", "caveats": ["By our own rule, a cell is partly crystallised if its cations' strongest Bragg peak is over half a perfect crystal's. Glassy ones have 0.15 to 0.4 of it, and some lie between.", "The hybrid's gaps of these glasses can miss those of real films by about 2 eV either way. Silica's is 9.9 eV against a measured 8.9 (Afanas'ev and Stesmans, 2000), and MgO's barriers on GaN are 2.3 eV for holes and 0.1 for electrons, against a measured 1.2 and 2.8 (Supardan and colleagues, 2019)."], "quench_ps": 13.8, "partly_crystallised": false, "strongest_bragg_peak_of_the_cations": 0.285, "barriers_ev": {"electrons": 1.133, "holes": 1.248}, "r2scan_gap_at_one_k_point_ev": 2.379, "largest_force_left_ev_angstrom": 0.078, "structure_from_learned_potential": {"lattice_angstrom": [[9.567, 5.524, 0.0], [-9.567, 5.524, 0.0], [0.0, 0.0, 47.359]], "sites_fractional": [["Ga", 0.0121, 0.5012, 0.5938], ["Ga", 0.1673, 0.832, 0.5939], ["Ga", 0.0053, 0.0012, 0.5912], ["Ga", 0.177, 0.3392, 0.5938], ["Ga", 0.3421, 0.6683, 0.5937], ["Ga", 0.3322, 0.1651, 0.5945], ["Ga", 0.5077, 0.4981, 0.5948], ["Ga", 0.6734, 0.8358, 0.5925], ["Ga", 0.4986, 0.9969, 0.5921], ["Ga", 0.6708, 0.3318, 0.5844], ["Ga", 0.8373, 0.6631, 0.5924], ["Ga", 0.8496, 0.1719, 0.5912], ["N", 0.1747, 0.6703, 0.5797], ["N", 0.3338, 0.0003, 0.5795], ["N", 0.1719, 0.1702, 0.579], ["N", 0.3433, 0.5028, 0.5794], ["N", 0.5063, 0.8351, 0.5788], ["N", 0.5013, 0.3287, 0.5791], ["N", 0.6707, 0.6659, 0.5796], ["N", 0.8392, 0.0012, 0.5778], ["N", 0.6728, 0.1643, 0.5796], ["N", 0.84, 0.4979, 0.5785], ["N", 0.0025, 0.8312, 0.5788], ["N", 0.0114, 0.3381, 0.5782], ["Ga", 0.1684, 0.6677, 0.5384], ["Ga", 0.3326, 1.0, 0.5382], ["Ga", 0.1674, 0.1678, 0.538], ["Ga", 0.3343, 0.5005, 0.5384], ["Ga", 0.5004, 0.8326, 0.5378], ["Ga", 0.4974, 0.3328, 0.5373], ["Ga", 0.6666, 0.6663, 0.5383], ["Ga", 0.8339, 0.9995, 0.5372], ["Ga", 0.6672, 0.164, 0.537], ["Ga", 0.8366, 0.502, 0.5369], ["Ga", 0.0009, 0.8333, 0.5378], ["Ga", 0.0024, 0.3347, 0.5376], ["N", 0.0, 0.5, 0.5241], ["N", 0.1667, 0.8333, 0.5241], ["N", 0.0, 0.0, 0.5241], ["N", 0.1667, 0.3333, 0.5241], ["N", 0.3333, 0.6667, 0.5241], ["N", 0.3333, 0.1667, 0.5241], ["N", 0.5, 0.5, 0.5241], ["N", 0.6667, 0.8333, 0.5241], ["N", 0.5, 0.0, 0.5241], ["N", 0.6667, 0.3333, 0.5241], ["N", 0.8333, 0.6667, 0.5241], ["N", 0.8333, 0.1667, 0.5241], ["Ga", 0.0, 0.5, 0.4828], ["Ga", 0.1667, 0.8333, 0.4828], ["Ga", 0.0, 0.0, 0.4828], ["Ga", 0.1667, 0.3333, 0.4828], ["Ga", 0.3333, 0.6667, 0.4828], ["Ga", 0.3333, 0.1667, 0.4828], ["Ga", 0.5, 0.5, 0.4828], ["Ga", 0.6667, 0.8333, 0.4828], ["Ga", 0.5, 0.0, 0.4828], ["Ga", 0.6667, 0.3333, 0.4828], ["Ga", 0.8333, 0.6667, 0.4828], ["Ga", 0.8333, 0.1667, 0.4828], ["N", 0.1667, 0.6667, 0.4692], ["N", 0.3333, 1.0, 0.4692], ["N", 0.1667, 0.1667, 0.4692], ["N", 0.3333, 0.5, 0.4692], ["N", 0.5, 0.8333, 0.4692], ["N", 0.5, 0.3333, 0.4692], ["N", 0.6667, 0.6667, 0.4692], ["N", 0.8333, 1.0, 0.4692], ["N", 0.6667, 0.1667, 0.4692], ["N", 0.8333, 0.5, 0.4692], ["N", 0.0, 0.8333, 0.4692], ["N", 1.0, 0.3333, 0.4692], ["Ga", 0.1667, 0.6667, 0.4279], ["Ga", 0.3333, 1.0, 0.4279], ["Ga", 0.1667, 0.1667, 0.4279], ["Ga", 0.3333, 0.5, 0.4279], ["Ga", 0.5, 0.8333, 0.4279], ["Ga", 0.5, 0.3333, 0.4279], ["Ga", 0.6667, 0.6667, 0.4279], ["Ga", 0.8333, 1.0, 0.4279], ["Ga", 0.6667, 0.1667, 0.4279], ["Ga", 0.8333, 0.5, 0.4279], ["Ga", 0.0, 0.8333, 0.4279], ["Ga", 1.0, 0.3333, 0.4279], ["N", 0.0, 0.5, 0.4144], ["N", 0.1667, 0.8333, 0.4144], ["N", 0.0, 0.0, 0.4144], ["N", 0.1667, 0.3333, 0.4144], ["N", 0.3333, 0.6667, 0.4144], ["N", 0.3333, 0.1667, 0.4144], ["N", 0.5, 0.5, 0.4144], ["N", 0.6667, 0.8333, 0.4144], ["N", 0.5, 0.0, 0.4144], ["N", 0.6667, 0.3333, 0.4144], ["N", 0.8333, 0.6667, 0.4144], ["N", 0.8333, 0.1667, 0.4144], ["Ga", 0.0, 0.5, 0.3731], ["Ga", 0.1667, 0.8333, 0.3731], ["Ga", 0.0, 0.0, 0.3731], ["Ga", 0.1667, 0.3333, 0.3731], ["Ga", 0.3333, 0.6667, 0.3731], ["Ga", 0.3333, 0.1667, 0.3731], ["Ga", 0.5, 0.5, 0.3731], ["Ga", 0.6667, 0.8333, 0.3731], ["Ga", 0.5, 0.0, 0.3731], ["Ga", 0.6667, 0.3333, 0.3731], ["Ga", 0.8333, 0.6667, 0.3731], ["Ga", 0.8333, 0.1667, 0.3731], ["N", 0.1667, 0.6667, 0.3596], ["N", 0.3333, 1.0, 0.3596], ["N", 0.1667, 0.1667, 0.3596], ["N", 0.3333, 0.5, 0.3596], ["N", 0.5, 0.8333, 0.3596], ["N", 0.5, 0.3333, 0.3596], ["N", 0.6667, 0.6667, 0.3596], ["N", 0.8333, 1.0, 0.3596], ["N", 0.6667, 0.1667, 0.3596], ["N", 0.8333, 0.5, 0.3596], ["N", 0.0, 0.8333, 0.3596], ["N", 1.0, 0.3333, 0.3596], ["H", 0.3333, 1.0, 0.338], ["H", 0.1667, 0.1667, 0.338], ["H", 0.3333, 0.5, 0.338], ["H", 0.5, 0.8333, 0.338], ["H", 0.6667, 0.6667, 0.338], ["H", 0.6667, 0.1667, 0.338], ["H", 0.8333, 0.5, 0.338], ["H", 0.0, 0.8333, 0.338], ["H", 1.0, 0.3333, 0.338], ["Ga", 0.991, 0.4953, 0.9997], ["Ga", 0.1675, 0.842, 0.9988], ["Ga", 0.9996, 0.9976, 0.0009], ["Ga", 0.159, 0.3338, 0.0005], ["Ga", 0.3363, 0.668, 0.9985], ["Ga", 0.3282, 0.1748, 0.0009], ["Ga", 0.4987, 0.5002, 0.9988], ["Ga", 0.6675, 0.8347, 0.9986], ["Ga", 0.5014, 0.9981, 0.0013], ["Ga", 0.6571, 0.3215, 0.001], ["Ga", 0.832, 0.6644, 0.9988], ["Ga", 0.8306, 0.1671, 0.0023], ["N", 0.1653, 0.6686, 0.0109], ["N", 0.3338, 0.0063, 0.0128], ["N", 0.1601, 0.1673, 0.0143], ["N", 0.3319, 0.5002, 0.0127], ["N", 0.5006, 0.8302, 0.0137], ["N", 0.4972, 0.3359, 0.0143], ["N", 0.6655, 0.6673, 0.012], ["N", 0.832, 0.9983, 0.0137], ["N", 0.6644, 0.1625, 0.0155], ["N", 0.8253, 0.495, 0.0132], ["N", 0.9979, 0.83, 0.0136], ["N", 0.9964, 0.3349, 0.0147], ["Ga", 0.1669, 0.6671, 0.0536], ["Ga", 0.3333, 0.0009, 0.0545], ["Ga", 0.1657, 0.1668, 0.0552], ["Ga", 0.3337, 0.5004, 0.0542], ["Ga", 0.5004, 0.8325, 0.0547], ["Ga", 0.4998, 0.3341, 0.055], ["Ga", 0.6666, 0.6668, 0.054], ["Ga", 0.8329, 0.9992, 0.0548], ["Ga", 0.6665, 0.1663, 0.0558], ["Ga", 0.8324, 0.4995, 0.0545], ["Ga", 0.9998, 0.8325, 0.0547], ["Ga", 1.0, 0.3339, 0.0553], ["N", 0.0, 0.5, 0.0684], ["N", 0.1667, 0.8333, 0.0684], ["N", 0.0, 0.0, 0.0684], ["N", 0.1667, 0.3333, 0.0684], ["N", 0.3333, 0.6667, 0.0684], ["N", 0.3333, 0.1667, 0.0684], ["N", 0.5, 0.5, 0.0684], ["N", 0.6667, 0.8333, 0.0684], ["N", 0.5, 0.0, 0.0684], ["N", 0.6667, 0.3333, 0.0684], ["N", 0.8333, 0.6667, 0.0684], ["N", 0.8333, 0.1667, 0.0684], ["Ga", 0.0, 0.5, 0.1097], ["Ga", 0.1667, 0.8333, 0.1097], ["Ga", 0.0, 0.0, 0.1097], ["Ga", 0.1667, 0.3333, 0.1097], ["Ga", 0.3333, 0.6667, 0.1097], ["Ga", 0.3333, 0.1667, 0.1097], ["Ga", 0.5, 0.5, 0.1097], ["Ga", 0.6667, 0.8333, 0.1097], ["Ga", 0.5, 0.0, 0.1097], ["Ga", 0.6667, 0.3333, 0.1097], ["Ga", 0.8333, 0.6667, 0.1097], ["Ga", 0.8333, 0.1667, 0.1097], ["N", 0.1667, 0.6667, 0.1232], ["N", 0.3333, 1.0, 0.1232], ["N", 0.1667, 0.1667, 0.1232], ["N", 0.3333, 0.5, 0.1232], ["N", 0.5, 0.8333, 0.1232], ["N", 0.5, 0.3333, 0.1232], ["N", 0.6667, 0.6667, 0.1232], ["N", 0.8333, 1.0, 0.1232], ["N", 0.6667, 0.1667, 0.1232], ["N", 0.8333, 0.5, 0.1232], ["N", 0.0, 0.8333, 0.1232], ["N", 1.0, 0.3333, 0.1232], ["Ga", 0.1667, 0.6667, 0.1645], ["Ga", 0.3333, 1.0, 0.1645], ["Ga", 0.1667, 0.1667, 0.1645], ["Ga", 0.3333, 0.5, 0.1645], ["Ga", 0.5, 0.8333, 0.1645], ["Ga", 0.5, 0.3333, 0.1645], ["Ga", 0.6667, 0.6667, 0.1645], ["Ga", 0.8333, 1.0, 0.1645], ["Ga", 0.6667, 0.1667, 0.1645], ["Ga", 0.8333, 0.5, 0.1645], ["Ga", 0.0, 0.8333, 0.1645], ["Ga", 1.0, 0.3333, 0.1645], ["N", 0.0, 0.5, 0.178], ["N", 0.1667, 0.8333, 0.178], ["N", 0.0, 0.0, 0.178], ["N", 0.1667, 0.3333, 0.178], ["N", 0.3333, 0.6667, 0.178], ["N", 0.3333, 0.1667, 0.178], ["N", 0.5, 0.5, 0.178], ["N", 0.6667, 0.8333, 0.178], ["N", 0.5, 0.0, 0.178], ["N", 0.6667, 0.3333, 0.178], ["N", 0.8333, 0.6667, 0.178], ["N", 0.8333, 0.1667, 0.178], ["Ga", 0.0, 0.5, 0.2194], ["Ga", 0.1667, 0.8333, 0.2194], ["Ga", 0.0, 0.0, 0.2194], ["Ga", 0.1667, 0.3333, 0.2194], ["Ga", 0.3333, 0.6667, 0.2194], ["Ga", 0.3333, 0.1667, 0.2194], ["Ga", 0.5, 0.5, 0.2194], ["Ga", 0.6667, 0.8333, 0.2194], ["Ga", 0.5, 0.0, 0.2194], ["Ga", 0.6667, 0.3333, 0.2194], ["Ga", 0.8333, 0.6667, 0.2194], ["Ga", 0.8333, 0.1667, 0.2194], ["N", 0.1667, 0.6667, 0.2329], ["N", 0.3333, 1.0, 0.2329], ["N", 0.1667, 0.1667, 0.2329], ["N", 0.3333, 0.5, 0.2329], ["N", 0.5, 0.8333, 0.2329], ["N", 0.5, 0.3333, 0.2329], ["N", 0.6667, 0.6667, 0.2329], ["N", 0.8333, 1.0, 0.2329], ["N", 0.6667, 0.1667, 0.2329], ["N", 0.8333, 0.5, 0.2329], ["N", 0.0, 0.8333, 0.2329], ["N", 1.0, 0.3333, 0.2329], ["H", 0.3333, 1.0, 0.2544], ["H", 0.1667, 0.1667, 0.2544], ["H", 0.3333, 0.5, 0.2544], ["H", 0.5, 0.8333, 0.2544], ["H", 0.6667, 0.6667, 0.2544], ["H", 0.6667, 0.1667, 0.2544], ["H", 0.8333, 0.5, 0.2544], ["H", 0.0, 0.8333, 0.2544], ["H", 1.0, 0.3333, 0.2544], ["O", 0.1897, 0.3633, 0.6938], ["Y", 0.8713, 0.4927, 0.6585], ["Y", 0.9496, 0.5352, 0.8834], ["Y", 0.3534, 0.2509, 0.8805], ["Y", 0.0356, 0.1877, 0.6582], ["O", 0.7019, 0.8637, 0.6309], ["O", 0.5633, 0.3622, 0.7965], ["O", 0.3489, 0.6841, 0.959], ["Y", 0.5092, 0.8333, 0.8484], ["O", 0.2025, 0.126, 0.7246], ["O", 0.3186, 0.6585, 0.6905], ["Y", 0.1403, 0.8839, 0.7857], ["O", 0.0926, 0.8994, 0.829], ["O", 0.5046, 0.263, 0.9101], ["Y", 0.6496, 0.9602, 0.7748], ["Ga", 0.9874, 0.0355, 0.887], ["Y", 0.8025, 0.4666, 0.808], ["O", 0.495, 0.9941, 0.631], ["O", 0.1626, 0.5236, 0.744], ["Y", 0.9686, 0.8157, 0.9308], ["O", 0.6766, 0.0301, 0.8652], ["O", 0.4915, 0.4846, 0.9587], ["O", 0.4979, 0.9815, 0.9632], ["O", 0.9266, 0.1062, 0.9151], ["O", 0.3685, 0.5998, 0.8261], ["Y", 0.5324, 0.7862, 0.7124], ["O", 0.0391, 0.2188, 0.7435], ["O", 0.6859, 0.8591, 0.958], ["O", 0.8478, 0.0993, 0.6884], ["O", 0.3991, 0.1031, 0.8546], ["O", 0.0836, 0.7447, 0.9048], ["Y", 0.2107, 0.8921, 0.8688], ["O", 0.6921, 0.2736, 0.6663], ["Y", 0.4793, 0.2417, 0.668], ["O", 0.8334, 0.3085, 0.894], ["O", 0.4965, 0.4205, 0.6913], ["O", 0.6982, 0.5956, 0.7386], ["O", 0.0235, 0.9736, 0.6805], ["Y", 0.9781, 0.3203, 0.9312], ["O", 0.4484, 0.8057, 0.7529], ["Y", 0.6605, 0.4505, 0.9395], ["O", 0.8278, 0.6506, 0.9598], ["Y", 0.7082, 0.1785, 0.7088], ["Ga", 0.2233, 0.3017, 0.7308], ["Ga", 0.2588, 0.7087, 0.7556], ["O", 0.8377, 0.6379, 0.6886], ["O", 0.8398, 0.6446, 0.6307], ["O", 0.8398, 0.1661, 0.9636], ["O", 0.0855, 0.415, 0.8586], ["Y", 0.6068, 0.1635, 0.8816], ["O", 0.1556, 0.3445, 0.9616], ["O", 0.7573, 0.6543, 0.7984], ["Y", 0.2819, 0.5296, 0.8815], ["Y", 0.5112, 0.8434, 0.932], ["O", 0.4356, 0.9691, 0.9064], ["O", 0.5106, 0.4684, 0.6325], ["O", 0.289, 0.3679, 0.9085], ["Y", 0.3341, 0.8293, 0.6583], ["O", 0.316, 0.155, 0.6337], ["O", 0.1599, 0.0458, 0.8933], ["O", 0.1255, 0.5214, 0.9103], ["O", 0.8491, 0.4697, 0.7606], ["Y", 0.3189, 0.0231, 0.726], ["Y", 0.9422, 0.6369, 0.7297], ["Ga", 0.8526, 0.0196, 0.9494], ["Y", 0.9604, 0.0151, 0.7234], ["O", 0.2757, 0.7382, 0.8585], ["O", 0.5477, 0.9641, 0.6907], ["O", 0.3092, 0.0105, 0.6788], ["O", 0.5365, 0.9681, 0.8109], ["O", 0.0197, 0.5015, 0.6315], ["O", 0.1668, 0.8405, 0.6337], ["Y", 0.8828, 0.2305, 0.8479], ["Y", 0.5454, 0.3732, 0.7503], ["O", 0.9594, 0.5902, 0.8399], ["O", 0.4839, 0.4569, 0.8598], ["O", 0.9822, 0.9766, 0.9619], ["O", 0.1973, 0.3512, 0.6326], ["O", 0.9562, 0.3676, 0.8065], ["Y", 0.5228, 0.5413, 0.8176], ["Y", 0.688, 0.0338, 0.651], ["O", 0.3634, 0.678, 0.6323], ["O", 0.7455, 0.1587, 0.753], ["O", 0.8654, 0.8427, 0.8902], ["O", 0.3777, 0.4109, 0.7511], ["Ga", 0.6552, 0.5816, 0.7002], ["O", 0.1711, 0.8633, 0.9593], ["Y", 0.3767, 0.5131, 0.6577], ["O", 0.1776, 0.7926, 0.7341], ["Ga", 0.1542, 0.5074, 0.7045], ["O", 0.965, 0.0828, 0.8512], ["O", 0.7724, 0.5579, 0.9012], ["O", 0.8758, 0.1786, 0.6296], ["Ga", 0.7829, 0.7666, 0.7663], ["O", 0.8111, 0.922, 0.792], ["Y", 0.8336, 0.8031, 0.6554], ["Y", 0.1521, 0.5735, 0.8247], ["O", 0.3073, 0.1928, 0.9621], ["O", 0.0158, 0.0007, 0.6302], ["O", 0.7279, 0.8634, 0.7389], ["Y", 0.4044, 0.0833, 0.9422], ["O", 0.3431, 0.0532, 0.775], ["O", 0.4945, 0.7109, 0.8942], ["O", 0.6544, 0.7384, 0.8428], ["O", 0.175, 0.7096, 0.7889], ["Ga", 0.3109, 0.3503, 0.9464], ["Y", 0.8772, 0.8734, 0.831], ["Y", 0.1579, 0.6679, 0.9431], ["O", 0.6138, 0.2739, 0.9638], ["Ga", 0.1678, 0.9934, 0.6522], ["O", 0.9767, 0.482, 0.6997], ["Y", 0.4937, 0.1418, 0.8128], ["Y", 0.957, 0.3432, 0.7625], ["O", 0.5293, 0.2097, 0.7188], ["Y", 0.6533, 0.6534, 0.8836], ["O", 0.6987, 0.2746, 0.8369], ["O", 0.9666, 0.8383, 0.7527], ["O", 0.9817, 0.4856, 0.9607], ["O", 0.6259, 0.7103, 0.6816]]}, "structure_after_r2scan": {"lattice_angstrom": [[9.567, 5.524, 0.0], [-9.567, 5.524, 0.0], [0.0, 0.0, 47.359]], "sites_fractional": [["Ga", 0.0098, 0.5011, 0.594], ["Ga", 0.165, 0.8314, 0.5937], ["Ga", 0.0029, 0.0007, 0.5912], ["Ga", 0.1749, 0.3385, 0.5939], ["Ga", 0.3403, 0.6679, 0.5937], ["Ga", 0.3297, 0.1644, 0.5944], ["Ga", 0.5055, 0.4975, 0.595], ["Ga", 0.6712, 0.8361, 0.5926], ["Ga", 0.4961, 0.9966, 0.5919], ["Ga", 0.6693, 0.3318, 0.5848], ["Ga", 0.8353, 0.6637, 0.5925], ["Ga", 0.8476, 0.1718, 0.5912], ["N", 0.1729, 0.6699, 0.5797], ["N", 0.3315, 1.0, 0.5793], ["N", 0.1697, 0.1697, 0.579], ["N", 0.3414, 0.5023, 0.5796], ["N", 0.5043, 0.8349, 0.5788], ["N", 0.4995, 0.3284, 0.5793], ["N", 0.6687, 0.666, 0.5798], ["N", 0.8374, 0.0011, 0.5779], ["N", 0.671, 0.164, 0.5796], ["N", 0.8384, 0.4985, 0.5787], ["N", 0.0008, 0.8313, 0.5788], ["N", 0.0098, 0.3382, 0.5783], ["Ga", 0.1682, 0.6677, 0.5385], ["Ga", 0.3322, 0.9999, 0.5382], ["Ga", 0.1671, 0.1678, 0.538], ["Ga", 0.3342, 0.5005, 0.5385], ["Ga", 0.5002, 0.8325, 0.5379], ["Ga", 0.4972, 0.3327, 0.5374], ["Ga", 0.6664, 0.6665, 0.5384], ["Ga", 0.8338, 0.9995, 0.5373], ["Ga", 0.6671, 0.1641, 0.5371], ["Ga", 0.8364, 0.5021, 0.537], ["Ga", 0.0006, 0.8333, 0.5378], ["Ga", 0.0024, 0.3348, 0.5377], ["N", 0.0, 0.5, 0.5241], ["N", 0.1667, 0.8333, 0.5241], ["N", 0.0, 0.0, 0.5241], ["N", 0.1667, 0.3333, 0.5241], ["N", 0.3333, 0.6667, 0.5241], ["N", 0.3333, 0.1667, 0.5241], ["N", 0.5, 0.5, 0.5241], ["N", 0.6667, 0.8333, 0.5241], ["N", 0.5, 0.0, 0.5241], ["N", 0.6667, 0.3333, 0.5241], ["N", 0.8333, 0.6667, 0.5241], ["N", 0.8333, 0.1667, 0.5241], ["Ga", 0.0, 0.5, 0.4828], ["Ga", 0.1667, 0.8333, 0.4828], ["Ga", 0.0, 0.0, 0.4828], ["Ga", 0.1667, 0.3333, 0.4828], ["Ga", 0.3333, 0.6667, 0.4828], ["Ga", 0.3333, 0.1667, 0.4828], ["Ga", 0.5, 0.5, 0.4828], ["Ga", 0.6667, 0.8333, 0.4828], ["Ga", 0.5, 0.0, 0.4828], ["Ga", 0.6667, 0.3333, 0.4828], ["Ga", 0.8333, 0.6667, 0.4828], ["Ga", 0.8333, 0.1667, 0.4828], ["N", 0.1667, 0.6667, 0.4692], ["N", 0.3333, 1.0, 0.4692], ["N", 0.1667, 0.1667, 0.4692], ["N", 0.3333, 0.5, 0.4692], ["N", 0.5, 0.8333, 0.4692], ["N", 0.5, 0.3333, 0.4692], ["N", 0.6667, 0.6667, 0.4692], ["N", 0.8333, 1.0, 0.4692], ["N", 0.6667, 0.1667, 0.4692], ["N", 0.8333, 0.5, 0.4692], ["N", 0.0, 0.8333, 0.4692], ["N", 1.0, 0.3333, 0.4692], ["Ga", 0.1667, 0.6667, 0.4279], ["Ga", 0.3333, 1.0, 0.4279], ["Ga", 0.1667, 0.1667, 0.4279], ["Ga", 0.3333, 0.5, 0.4279], ["Ga", 0.5, 0.8333, 0.4279], ["Ga", 0.5, 0.3333, 0.4279], ["Ga", 0.6667, 0.6667, 0.4279], ["Ga", 0.8333, 1.0, 0.4279], ["Ga", 0.6667, 0.1667, 0.4279], ["Ga", 0.8333, 0.5, 0.4279], ["Ga", 0.0, 0.8333, 0.4279], ["Ga", 1.0, 0.3333, 0.4279], ["N", 0.0, 0.5, 0.4144], ["N", 0.1667, 0.8333, 0.4144], ["N", 0.0, 0.0, 0.4144], ["N", 0.1667, 0.3333, 0.4144], ["N", 0.3333, 0.6667, 0.4144], ["N", 0.3333, 0.1667, 0.4144], ["N", 0.5, 0.5, 0.4144], ["N", 0.6667, 0.8333, 0.4144], ["N", 0.5, 0.0, 0.4144], ["N", 0.6667, 0.3333, 0.4144], ["N", 0.8333, 0.6667, 0.4144], ["N", 0.8333, 0.1667, 0.4144], ["Ga", 0.0, 0.5, 0.3731], ["Ga", 0.1667, 0.8333, 0.3731], ["Ga", 0.0, 0.0, 0.3731], ["Ga", 0.1667, 0.3333, 0.3731], ["Ga", 0.3333, 0.6667, 0.3731], ["Ga", 0.3333, 0.1667, 0.3731], ["Ga", 0.5, 0.5, 0.3731], ["Ga", 0.6667, 0.8333, 0.3731], ["Ga", 0.5, 0.0, 0.3731], ["Ga", 0.6667, 0.3333, 0.3731], ["Ga", 0.8333, 0.6667, 0.3731], ["Ga", 0.8333, 0.1667, 0.3731], ["N", 0.1667, 0.6667, 0.3596], ["N", 0.3333, 1.0, 0.3596], ["N", 0.1667, 0.1667, 0.3596], ["N", 0.3333, 0.5, 0.3596], ["N", 0.5, 0.8333, 0.3596], ["N", 0.5, 0.3333, 0.3596], ["N", 0.6667, 0.6667, 0.3596], ["N", 0.8333, 1.0, 0.3596], ["N", 0.6667, 0.1667, 0.3596], ["N", 0.8333, 0.5, 0.3596], ["N", 0.0, 0.8333, 0.3596], ["N", 1.0, 0.3333, 0.3596], ["H", 0.3333, 1.0, 0.338], ["H", 0.1667, 0.1667, 0.338], ["H", 0.3333, 0.5, 0.338], ["H", 0.5, 0.8333, 0.338], ["H", 0.6667, 0.6667, 0.338], ["H", 0.6667, 0.1667, 0.338], ["H", 0.8333, 0.5, 0.338], ["H", 0.0, 0.8333, 0.338], ["H", 1.0, 0.3333, 0.338], ["Ga", 0.9914, 0.4963, 0.9994], ["Ga", 0.1671, 0.8421, 0.9987], ["Ga", 0.9994, 0.9979, 0.0008], ["Ga", 0.1591, 0.3343, 0.0006], ["Ga", 0.3358, 0.6684, 0.9985], ["Ga", 0.328, 0.1753, 0.0009], ["Ga", 0.4983, 0.5007, 0.9988], ["Ga", 0.6678, 0.8354, 0.9987], ["Ga", 0.5016, 0.9983, 0.0016], ["Ga", 0.6573, 0.3222, 0.001], ["Ga", 0.8318, 0.6647, 0.9987], ["Ga", 0.831, 0.1681, 0.0021], ["N", 0.1653, 0.6692, 0.0111], ["N", 0.3339, 0.0068, 0.0128], ["N", 0.1599, 0.1677, 0.0143], ["N", 0.3319, 0.5007, 0.0127], ["N", 0.5007, 0.8302, 0.0138], ["N", 0.4972, 0.3364, 0.0143], ["N", 0.6655, 0.6677, 0.012], ["N", 0.8323, 0.9992, 0.0137], ["N", 0.6648, 0.1632, 0.0154], ["N", 0.8257, 0.4956, 0.0131], ["N", 0.9978, 0.8306, 0.0135], ["N", 0.9967, 0.3359, 0.0146], ["Ga", 0.1667, 0.6672, 0.0536], ["Ga", 0.3332, 0.001, 0.0544], ["Ga", 0.1656, 0.1668, 0.0551], ["Ga", 0.3337, 0.5005, 0.0542], ["Ga", 0.5004, 0.8324, 0.0547], ["Ga", 0.4998, 0.3342, 0.055], ["Ga", 0.6665, 0.6668, 0.0539], ["Ga", 0.8329, 0.9994, 0.0548], ["Ga", 0.6665, 0.1665, 0.0557], ["Ga", 0.8324, 0.4996, 0.0544], ["Ga", 0.9997, 0.8325, 0.0546], ["Ga", 0.9999, 0.3341, 0.0552], ["N", 0.0, 0.5, 0.0684], ["N", 0.1667, 0.8333, 0.0684], ["N", 0.0, 0.0, 0.0684], ["N", 0.1667, 0.3333, 0.0684], ["N", 0.3333, 0.6667, 0.0684], ["N", 0.3333, 0.1667, 0.0684], ["N", 0.5, 0.5, 0.0684], ["N", 0.6667, 0.8333, 0.0684], ["N", 0.5, 0.0, 0.0684], ["N", 0.6667, 0.3333, 0.0684], ["N", 0.8333, 0.6667, 0.0684], ["N", 0.8333, 0.1667, 0.0684], ["Ga", 0.0, 0.5, 0.1097], ["Ga", 0.1667, 0.8333, 0.1097], ["Ga", 0.0, 0.0, 0.1097], ["Ga", 0.1667, 0.3333, 0.1097], ["Ga", 0.3333, 0.6667, 0.1097], ["Ga", 0.3333, 0.1667, 0.1097], ["Ga", 0.5, 0.5, 0.1097], ["Ga", 0.6667, 0.8333, 0.1097], ["Ga", 0.5, 0.0, 0.1097], ["Ga", 0.6667, 0.3333, 0.1097], ["Ga", 0.8333, 0.6667, 0.1097], ["Ga", 0.8333, 0.1667, 0.1097], ["N", 0.1667, 0.6667, 0.1232], ["N", 0.3333, 1.0, 0.1232], ["N", 0.1667, 0.1667, 0.1232], ["N", 0.3333, 0.5, 0.1232], ["N", 0.5, 0.8333, 0.1232], ["N", 0.5, 0.3333, 0.1232], ["N", 0.6667, 0.6667, 0.1232], ["N", 0.8333, 1.0, 0.1232], ["N", 0.6667, 0.1667, 0.1232], ["N", 0.8333, 0.5, 0.1232], ["N", 0.0, 0.8333, 0.1232], ["N", 1.0, 0.3333, 0.1232], ["Ga", 0.1667, 0.6667, 0.1645], ["Ga", 0.3333, 1.0, 0.1645], ["Ga", 0.1667, 0.1667, 0.1645], ["Ga", 0.3333, 0.5, 0.1645], ["Ga", 0.5, 0.8333, 0.1645], ["Ga", 0.5, 0.3333, 0.1645], ["Ga", 0.6667, 0.6667, 0.1645], ["Ga", 0.8333, 1.0, 0.1645], ["Ga", 0.6667, 0.1667, 0.1645], ["Ga", 0.8333, 0.5, 0.1645], ["Ga", 0.0, 0.8333, 0.1645], ["Ga", 1.0, 0.3333, 0.1645], ["N", 0.0, 0.5, 0.178], ["N", 0.1667, 0.8333, 0.178], ["N", 0.0, 0.0, 0.178], ["N", 0.1667, 0.3333, 0.178], ["N", 0.3333, 0.6667, 0.178], ["N", 0.3333, 0.1667, 0.178], ["N", 0.5, 0.5, 0.178], ["N", 0.6667, 0.8333, 0.178], ["N", 0.5, 0.0, 0.178], ["N", 0.6667, 0.3333, 0.178], ["N", 0.8333, 0.6667, 0.178], ["N", 0.8333, 0.1667, 0.178], ["Ga", 0.0, 0.5, 0.2194], ["Ga", 0.1667, 0.8333, 0.2194], ["Ga", 0.0, 0.0, 0.2194], ["Ga", 0.1667, 0.3333, 0.2194], ["Ga", 0.3333, 0.6667, 0.2194], ["Ga", 0.3333, 0.1667, 0.2194], ["Ga", 0.5, 0.5, 0.2194], ["Ga", 0.6667, 0.8333, 0.2194], ["Ga", 0.5, 0.0, 0.2194], ["Ga", 0.6667, 0.3333, 0.2194], ["Ga", 0.8333, 0.6667, 0.2194], ["Ga", 0.8333, 0.1667, 0.2194], ["N", 0.1667, 0.6667, 0.2329], ["N", 0.3333, 1.0, 0.2329], ["N", 0.1667, 0.1667, 0.2329], ["N", 0.3333, 0.5, 0.2329], ["N", 0.5, 0.8333, 0.2329], ["N", 0.5, 0.3333, 0.2329], ["N", 0.6667, 0.6667, 0.2329], ["N", 0.8333, 1.0, 0.2329], ["N", 0.6667, 0.1667, 0.2329], ["N", 0.8333, 0.5, 0.2329], ["N", 0.0, 0.8333, 0.2329], ["N", 1.0, 0.3333, 0.2329], ["H", 0.3333, 1.0, 0.2544], ["H", 0.1667, 0.1667, 0.2544], ["H", 0.3333, 0.5, 0.2544], ["H", 0.5, 0.8333, 0.2544], ["H", 0.6667, 0.6667, 0.2544], ["H", 0.6667, 0.1667, 0.2544], ["H", 0.8333, 0.5, 0.2544], ["H", 0.0, 0.8333, 0.2544], ["H", 1.0, 0.3333, 0.2544], ["O", 0.1824, 0.3615, 0.6938], ["Y", 0.8631, 0.4916, 0.6585], ["Y", 0.9466, 0.5344, 0.8833], ["Y", 0.3496, 0.2483, 0.8807], ["Y", 0.0297, 0.1858, 0.658], ["O", 0.6964, 0.8648, 0.6311], ["O", 0.5564, 0.3609, 0.7969], ["O", 0.3477, 0.6848, 0.9591], ["Y", 0.5045, 0.8329, 0.8486], ["O", 0.1956, 0.1216, 0.725], ["O", 0.3093, 0.6577, 0.6904], ["Y", 0.1346, 0.8869, 0.7844], ["O", 0.0848, 0.8988, 0.8276], ["O", 0.5029, 0.2633, 0.91], ["Y", 0.6403, 0.9583, 0.7742], ["Ga", 0.9803, 0.0333, 0.8862], ["Y", 0.7972, 0.4658, 0.8078], ["O", 0.4897, 0.9935, 0.6308], ["O", 0.1541, 0.5231, 0.7437], ["Y", 0.9667, 0.816, 0.9307], ["O", 0.6729, 0.0297, 0.865], ["O", 0.4908, 0.4844, 0.9587], ["O", 0.4991, 0.981, 0.9637], ["O", 0.9248, 0.1062, 0.9148], ["O", 0.3615, 0.596, 0.8267], ["Y", 0.5235, 0.7856, 0.712], ["O", 0.031, 0.2156, 0.7433], ["O", 0.6862, 0.8595, 0.9582], ["O", 0.8415, 0.0972, 0.6882], ["O", 0.3943, 0.0994, 0.8548], ["O", 0.0807, 0.7455, 0.9043], ["Y", 0.1999, 0.8894, 0.8671], ["O", 0.6855, 0.2718, 0.6656], ["Y", 0.4727, 0.2405, 0.6679], ["O", 0.8307, 0.3077, 0.8941], ["O", 0.4858, 0.4161, 0.6918], ["O", 0.6873, 0.5888, 0.739], ["O", 0.017, 0.9702, 0.6806], ["Y", 0.9794, 0.3215, 0.9309], ["O", 0.4392, 0.8076, 0.7521], ["Y", 0.6598, 0.451, 0.9393], ["O", 0.8266, 0.6509, 0.9597], ["Y", 0.7046, 0.1809, 0.7085], ["Ga", 0.2151, 0.2973, 0.7307], ["Ga", 0.2497, 0.7083, 0.7552], ["O", 0.8281, 0.6353, 0.6888], ["O", 0.8347, 0.6462, 0.6309], ["O", 0.8411, 0.1676, 0.9635], ["O", 0.0802, 0.4154, 0.8582], ["Y", 0.6044, 0.1632, 0.8816], ["O", 0.1553, 0.3444, 0.9617], ["O", 0.7501, 0.6526, 0.7984], ["Y", 0.2798, 0.5271, 0.8806], ["Y", 0.5113, 0.8429, 0.9322], ["O", 0.4411, 0.9714, 0.9073], ["O", 0.5055, 0.4669, 0.6328], ["O", 0.2854, 0.3658, 0.9085], ["Y", 0.3294, 0.8291, 0.658], ["O", 0.3099, 0.153, 0.6336], ["O", 0.1536, 0.0452, 0.8917], ["O", 0.1242, 0.5215, 0.9097], ["O", 0.8447, 0.4687, 0.7609], ["Y", 0.3153, 0.0208, 0.7254], ["Y", 0.9325, 0.6336, 0.7298], ["Ga", 0.8527, 0.0208, 0.9493], ["Y", 0.952, 0.0122, 0.7229], ["O", 0.2707, 0.7392, 0.858], ["O", 0.5412, 0.965, 0.6906], ["O", 0.3024, 0.0093, 0.6785], ["O", 0.5323, 0.9669, 0.8109], ["O", 0.0122, 0.5012, 0.6317], ["O", 0.1628, 0.8391, 0.6334], ["Y", 0.8781, 0.2306, 0.8477], ["Y", 0.5318, 0.3659, 0.7507], ["O", 0.9539, 0.5901, 0.8399], ["O", 0.476, 0.4553, 0.8603], ["O", 0.9817, 0.9772, 0.9618], ["O", 0.1919, 0.3495, 0.6327], ["O", 0.9509, 0.3677, 0.8064], ["Y", 0.5167, 0.5388, 0.818], ["Y", 0.6828, 0.0363, 0.6509], ["O", 0.3588, 0.677, 0.6324], ["O", 0.7384, 0.1575, 0.7527], ["O", 0.8598, 0.8416, 0.8906], ["O", 0.3661, 0.4057, 0.7519], ["Ga", 0.6451, 0.5777, 0.7004], ["O", 0.1695, 0.862, 0.9592], ["Y", 0.3708, 0.5117, 0.6578], ["O", 0.168, 0.7923, 0.7339], ["Ga", 0.1456, 0.505, 0.7043], ["O", 0.9565, 0.0796, 0.8504], ["O", 0.7692, 0.5579, 0.9009], ["O", 0.8713, 0.1782, 0.6296], ["Ga", 0.772, 0.7617, 0.7658], ["O", 0.7993, 0.9176, 0.7914], ["Y", 0.8246, 0.8015, 0.6558], ["Y", 0.1472, 0.5742, 0.8243], ["O", 0.3086, 0.1931, 0.962], ["O", 0.0098, 0.9988, 0.6302], ["O", 0.7171, 0.8582, 0.7383], ["Y", 0.4091, 0.0852, 0.9425], ["O", 0.3412, 0.0555, 0.7744], ["O", 0.4894, 0.7099, 0.8941], ["O", 0.6485, 0.7361, 0.8431], ["O", 0.1689, 0.7119, 0.7887], ["Ga", 0.3097, 0.3497, 0.9464], ["Y", 0.8692, 0.8705, 0.8299], ["Y", 0.1582, 0.6694, 0.9422], ["O", 0.615, 0.2752, 0.9638], ["Ga", 0.1609, 0.9907, 0.6519], ["O", 0.9665, 0.4771, 0.6997], ["Y", 0.4893, 0.1404, 0.8129], ["Y", 0.9505, 0.3415, 0.7624], ["O", 0.524, 0.209, 0.7183], ["Y", 0.6484, 0.6527, 0.8839], ["O", 0.6937, 0.2735, 0.8369], ["O", 0.9559, 0.8343, 0.7523], ["O", 0.9833, 0.4876, 0.9604], ["O", 0.614, 0.7048, 0.6815]]}, "definitions": "The barrier for holes is the channel's valence edge less the insulator's, and that for electrons is the insulator's conduction edge less the channel's. By our own rule, the glass's valence edge passes over one filled level for every 20 anions, which in oxides usually puts it 0.2 to 0.7 eV under the highest, and with nitrogen can put it further. Its conduction edge passes over up to as many empty levels that are spread over fewer than ten atoms.", "run_times": ["r²SCAN and HSE06 on the channel's crystal (4 atoms): 11 s on 16 vCPUs (Intel Xeon).", "melt, quench and vibrations of the glass with PET-MAD, 6 runs (100 atoms): 1,269 to 1,953 s each on 4 vCPUs (AMD EPYC).", "r²SCAN relaxation of the glass in the DFT code, 6 runs (100 atoms): 99 to 642 s each on 16 vCPUs (AMD EPYC, Intel Xeon).", "levels of the glass in the DFT code, once with HSE06 and twice with dielectric-dependent PBE0, 6 runs (100 atoms): 203 to 307 s each on 16 vCPUs (AMD EPYC).", "melt and quench of the insulator on the channel with PET-MAD, 10 runs (287 atoms): 715 to 1,841 s each on 16 vCPUs (AMD EPYC, Intel Xeon).", "r²SCAN relaxation of the stack in the DFT code, 10 runs (377 atoms): 333 to 1,041 s each on 16 vCPUs (AMD EPYC, Intel Xeon)."]}